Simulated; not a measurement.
{"formula": "ZrTi4N6", "space_group": "Cmcm", "property": "orbital make-up of the electronic states", "method": {"name": "r²SCAN, with Löwdin's projections of the states", "program": "our DFT code", "known_error": "In our tests on 61 crystals, our DFT code and VASP agreed within 0.05 eV on a centre and 1 point on a share nine times in ten, but another choice of orbitals often changes a share by 10 to 60% of itself, and typically moves a centre by 0.1 eV, or by 0.3 for an early metal's d and 0.7 for a metal's p."}, "notes": ["Our DFT code projects the states on free atoms' orbitals, made orthogonal by Löwdin's method, and our own script averages over energy, so counts and shares are approximate.", "A shell's centre is the mean energy of the middle 80% of its filled states, over all its element's atoms, and its marks are the means around their 10% and 90% points. Its count includes its share of the bonds, so a formally empty shell has one too.", "What a shell has below the lowest energy that is counted, as in the 2s bands of N, O and F, is left out, so its count can be short.", "Energies are from the Fermi level, and states are counted down to −12 eV. A shell may have gaps between its marks, so its centre is a mean and needn't be a level. Weight in a distant band can pull a mark far out, and the centre too.", "Densities of states are of both spins, and are converged to about 5%, except beside narrow peaks and in dips. Those at the Fermi level are averaged over about 0.1 eV, so beside a steep edge they take in its tail.", "The rest of the states lies in shells that aren't named, such as most elements' outer s, or in no orbital, as between the atoms. Most metals' empty p shells aren't projected on, so their neighbours' counts and shares take in part of that weight."], "structure": {"cell": {"a": 2.974, "b": 9.845, "c": 15.167}, "sites": [["Zr", "4c", 0, 0.1503, 0.25], ["Ti", "8f", 0, 0.1025, 0.6331], ["Ti", "8f", 0, 0.3655, 0.5462], ["N", "4a", 0, 0, 0], ["N", "4c", 0, 0.8118, 0.25], ["N", "8f", 0, 0.2689, 0.0852], ["N", "8f", 0, 0.46, 0.6626]], "relaxed_in": "r²SCAN", "starting_structure": "a calculated one from the Alexandria database"}, "values": {"filled_shells": {"Zr 4d": {"electrons_per_atom": 2.1, "centre_eV": -4.67, "lower_mark_eV": -6.4, "upper_mark_eV": -2.4}, "Ti 3d": {"electrons_per_atom": 2.3, "centre_eV": -4.32, "lower_mark_eV": -6.4, "upper_mark_eV": -0.7}, "N 2p": {"electrons_per_atom": 4.2, "centre_eV": -4.6, "lower_mark_eV": -6.5, "upper_mark_eV": -2.6}}, "states_at_the_fermi_level_per_eV_per_atom": 0.35, "mean_states_per_eV_per_atom_in_ranges_from_the_fermi_level": {"−1.5 to 0 eV": 0.12, "−0.3 to 0 eV": 0.33, "0 to 0.3 eV": 0.3, "0 to 1.5 eV": 0.52}, "shares_at_the_fermi_level_percent": {"Ti 3d": 76, "N 2p": 17, "Zr 4d": 5, "the rest": 2}, "states_at_the_fermi_level_per_eV_per_atom_of_its_element": {"Zr 4d": 0.18, "Ti 3d": 0.73, "N 2p": 0.11}}, "ground_state": {"method": "r²SCAN", "program": "our DFT code", "energy_above_hull_meV_per_atom": 0, "magnetic_order": "none"}, "notes_on_the_results": {"notes": ["Within 1.5 eV of the Fermi level the density of states, per eV and atom and averaged over about 0.1 eV, is highest (0.85) at +1.45 eV. Within 1.5 eV of the Fermi level it is lowest (0.035) at −1.35 eV."]}, "run_times": {"this_property": ["Our DFT code, r²SCAN single point with density of states (22 atoms, 432 k-points, 2,645-point k-mesh for the density of states): 55 s on 16 vCPUs (AMD EPYC)."]}}